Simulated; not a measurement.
{"formula": "MgCdZn2Se4", "space_group": "I-42m", "property": "point defect", "of": {"defect": "Al on Zn's site"}, "method": {"name": "r²SCAN+rVV10 supercell at one k-point, searched from several starting structures in PBEsol, corrected for its size, and set against HSE06's band edges", "program": "VASP 6.6.1, with our DFT code for the band edges and the permittivity, and pydefect 0.10.1 for the correction"}, "notes": ["Charges from +1 to −1 were calculated, in a supercell of 48 atoms whose images lie 10.9 Å apart. There, at one mean-value k-point, away from Γ, VASP relaxed eleven defect structures with PBEsol, and then, with r²SCAN+rVV10, the best at each charge that the defect held. A relaxation stops, often at its first step in the second functional, once it is predicted to gain under 4 meV more in the first or 8 meV in the second, and that gain is counted. One that runs out of steps may have up to 50 meV left. The size correction (after Kumagai and Oba) uses a static permittivity of 8.7 to 8.8 by axis.", "The remaining notes are on the crystal's structure and ground state.", "The gap in r²SCAN+rVV10 is typically 20 to 30% too narrow, by our tests."], "caution": "Some of these results are doubtful; see the notes after them.", "structure": {"cell": {"a": 5.795, "c": 11.774}, "sites": [["Mg", "2a", 0, 0, 0], ["Cd", "2b", 0, 0, 0.5], ["Zn", "4d", 0, 0.5, 0.25], ["Se", "8i", 0.2438, 0.2438, 0.1343]], "relaxed_in": "r²SCAN+rVV10", "starting_structure": "a calculated one from the Alexandria database"}, "values": {"host_band_gap_eV": 2.43, "stable_charges": [1, 0], "transition_levels": [{"charges": "+1/0", "above_valence_band_eV": 2.4, "below_conduction_band_eV": 0.03, "kind": "shallow donor"}], "formation_energy_with_fermi_level_at_valence_band_top_eV": {"+1": -1.56, "0": 0.84}, "formation_energy_with_fermi_level_in_mid_gap_eV": -0.35, "growth_for_these_energies": {"favours_the_defect": "most", "chemical_potentials_from_elements_at_0_K_eV": {"Al": -0.44, "Zn": -0.2}, "in_equilibrium_with": ["the phases into which the crystal would decompose, in its place", "elemental Cd", "solid CdSe from the Materials Project", "solid ZnSe from the Materials Project", "solid CdAl₂Se₄ from the Materials Project"]}}, "ground_state": {"method": "r²SCAN+rVV10", "program": "our DFT code", "energy_above_hull_meV_per_atom": 22, "magnetic_order": "none"}, "notes_on_the_results": {"notes": ["Aligned by the mean electrostatic potential, HSE06's valence-band top lies 0.32 eV below r²SCAN+rVV10's, and its conduction-band bottom 0.21 eV above r²SCAN+rVV10's, whose gap is 1.90 eV with the supercell's settings. Unless it is said below, a deep level stays put while those edges move, so its depth changes by that edge's shift.", "The level (+1/0) is shallow: no deeper state of its electron was found by a search that began in PBEsol, and a hydrogen-like model with a calculated band mass of 0.16 free-electron masses binds it by roughly 0.028 eV.", "At a charge of +1, it has 4 Se at 2.41 Å, where Zn had 4 Se at 2.46 Å.", "These energies put the crystal 22 meV per atom above its competing phases of other formulas, which is within the functional's error, so it is taken as level with them, which narrows the chemical potentials' range or fixes them.", "With the Fermi level at the valence-band top, the formation energy is 4.36 eV at a charge of −1. By these runs that charge is never stable, and in a larger cell the defect may not keep it.", "With the Fermi level less than 1.56 eV above the valence-band top its energy is below zero, so it would form until it had pushed the Fermi level back.", "Only the nearest neighbours are listed, so longer bonds may be left out. HSE06 often makes so wide a gap too narrow, by a few tenths of an eV or, in the widest, by over 2 eV, so levels may lie further from one edge or both than is given, and one just inside the true gap may be missed. The edges' error also passes into the formation energies of charged states, and of those with a shallow or localised carrier."], "on_the_method": {"known_error": "Twenty donors' levels were 0.15 eV from measured ones on average, but the seven deeper than 0.1 eV were 0.4 off and the worst 1.4; formation energies were 0.5 eV off for Schottky and Frenkel pairs, nearly all in halides, and a like calculation of neutral oxygen vacancies was 0.8 eV off."}}, "run_times": {"this_property": ["Our DFT code, r²SCAN single point, 2 runs (8 atoms): 9 s (75 k-points) and 13 s (200 k-points) on 4 vCPUs (AMD EPYC).", "Our DFT code, r²SCAN single point with band energies, 2 runs (8 atoms, 75 k-points): 9 s (bands at 3 k-points) and 21 s (bands at 49 k-points) on 4 vCPUs (AMD EPYC).", "Our DFT code, HSE06 single point with band energies (8 atoms, 75 k-points, bands at 1 k-point): 51 s on 16 vCPUs (AMD EPYC).", "Our DFT code, r²SCAN single point with band energies (8 atoms, 5×5×5 k-mesh, bands at 4 k-points): 11 s on 4 vCPUs (AMD EPYC).", "Our DFT code, r²SCAN DFPT Γ-point phonons, permittivity and Born charges with their ground state (8 atoms, 75 k-points, 6×6×6 k-mesh for the density and further k-points of its own for the field's response): 40 s on 16 vCPUs (AMD EPYC).", "pydefect, finite-size charge corrections, 11 runs: 2 to 3 s each on 4 vCPUs (AMD EPYC), summing to 28 s.", "Its runs, timed or not, include those on the perfect crystal, and any on an element, but not those behind its hull of competing phases."]}}